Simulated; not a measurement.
{"formula": "YSF", "space_group": "R-3m", "property": "lattice thermal conductivity", "of": {"temperature_K": 300}, "method": {"name": "the phonons' Boltzmann equation with three-phonon, four-phonon and isotope scattering, and wave-like tunnelling between branches, on forces from r²SCAN", "program": "The DFT code, phono3py 4.13 and FourPhonon 1.3, with our own scripts for the force constants", "known_error": "In our test of r²SCAN near 300 K on 44 crystals that are bonded in three dimensions, it lay typically 13% above single crystals' measured values and 50% above polycrystals', and one in ten was off by a factor of 2."}, "notes": ["The crystal is taken as perfectly ordered, and any mixing of its elements on one kind of site, as in a solid solution, would usually lower the conductivity, and greatly if their masses differ widely.", "The conductivity is a mean over directions, for the perfect lattice as it is at 0 K, whether or not that survives to this temperature.", "The force constants were fitted to the forces in 124 randomly displaced supercells, with Born charges found by perturbation theory with r²SCAN.", "The strongest bonds set the cubic forces' share, which says little of a loosely held atom.", "The carriers' medians are weighted by the heat that each mode carries, and that of the free path needn't be the product of the other two. These medians follow whichever modes still carry the heat, so more scattering can raise them.", "Branches are counted from the lowest at each wavevector.", "The phonons' mesh has 2,025 wavevectors, and a listed mode's share of the heat is that of all its equivalent wavevectors together. The modes nearest Γ also stand for the longer waves that the mesh misses, so their shares, and those of the lowest frequencies, depend on the mesh.", "Tunnelling between branches is in the conductivity, and is left out of the shares of the heat and of the medians.", "An element's sites are numbered in the order in which the structure lists them.", "Wavevectors q are in the reciprocal axes of the conventional cell.", "The remaining notes are on the crystal's structure and ground state.", "The gap in r²SCAN is typically 20 to 30% too narrow, by our tests."], "caution": "The crystal's structure or ground state is in some doubt; see the notes after the results.", "values": {"conductivity_W_per_m_K": 6.0, "conductivity_by_axis_W_per_m_K": {"a": 6.4, "b": 6.4, "c": 5.4}, "isotopically_pure_conductivity_W_per_m_K": 6.0, "conductivity_in_100_nm_grains_W_per_m_K": 4.3, "conductivity_by_axis_within_one_100_nm_grain_W_per_m_K": {"a": 4.8, "b": 4.8, "c": 3.3}, "frequency_below_which_heat_is_carried_in_100_nm_grains_cm-1": {"50%": 79, "90%": 189}, "percent_of_heat_by_the_lowest_three_branches_in_100_nm_grains": 56, "lattice_thermal_diffusivity_mm2_per_s": 3.2, "isochoric_heat_capacity_MJ_per_m3_K": 1.9, "heat_carriers": {"median_free_path_nm": 27, "median_speed_km_per_s": 2.9, "median_lifetime_ps": 7.9, "percent_of_heat_capacity_that_carries_half_the_heat": 1.8}, "frequency_below_which_heat_is_carried_cm-1": {"50%": 65, "90%": 169}, "percent_of_heat_by_frequency_cm-1": {"0 to 25": 8, "25 to 50": 29, "50 to 75": 20, "75 to 100": 16, "100 to 125": 9, "125 to 150": 5, "150 to 175": 4, "175 to 200": 3, "200 to 225": 2, "over 225": 4}, "percent_of_heat_by_branch": {"1": 27, "2": 22, "3": 16, "4": 9, "5": 12, "6": 7, "7 to 18": 8}, "modes_that_carry_the_most_heat": [{"branch": 3, "at": "q = (1/15, 0, 0)", "equivalent_wavevectors": 6, "frequency_cm-1": 39, "speed_km_per_s": 5.9, "lifetime_ps": 23, "percent_of_heat": 2.9}, {"branch": 1, "at": "q = (1/15, 0, 0)", "equivalent_wavevectors": 6, "frequency_cm-1": 16, "speed_km_per_s": 2.5, "lifetime_ps": 120, "percent_of_heat": 2.8}, {"branch": 3, "at": "q = (0, 0, 1/3)", "equivalent_wavevectors": 2, "frequency_cm-1": 28, "speed_km_per_s": 6.3, "lifetime_ps": 81, "percent_of_heat": 2.6}, {"branch": 3, "at": "q = (0, 1/15, 1/3)", "equivalent_wavevectors": 6, "frequency_cm-1": 45, "speed_km_per_s": 5.7, "lifetime_ps": 23, "percent_of_heat": 2.2}, {"branch": 3, "at": "q = (1/15, 0, 1/3)", "equivalent_wavevectors": 6, "frequency_cm-1": 41, "speed_km_per_s": 5.3, "lifetime_ps": 27, "percent_of_heat": 2.1}, {"branch": 1, "at": "q = (1/15, 1/15, 1/3)", "equivalent_wavevectors": 12, "frequency_cm-1": 33, "speed_km_per_s": 3.4, "lifetime_ps": 27, "percent_of_heat": 1.5}, {"branch": 2, "at": "q = (1/15, 0, 1/3)", "equivalent_wavevectors": 6, "frequency_cm-1": 28, "speed_km_per_s": 3.6, "lifetime_ps": 37, "percent_of_heat": 1.4}, {"branch": 1, "at": "q = (0, 0, 1/3)", "equivalent_wavevectors": 2, "frequency_cm-1": 10, "speed_km_per_s": 2.2, "lifetime_ps": 330, "percent_of_heat": 1.3}], "heat_capacity_weighted_anharmonic_linewidth_percent_of_frequency": 3.1, "cubic_forces_at_classical_thermal_displacements_percent_of_harmonic": 17, "four_phonon_percent_of_heat_carrying_phonons_scattering": 7, "tunnelling_percent_of_conductivity": 4}, "structure": {"cell": {"a": 3.998, "c": 25.362}, "sites": [["Y", "3a", 0, 0, 0], ["Y", "3b", 0, 0, 0.5], ["S", "6c", 0, 0, 0.1088], ["F", "6c", 0, 0, 0.3198]], "relaxed_in": "r²SCAN", "starting_structure": "a calculated one from the Open Quantum Materials Database"}, "ground_state": {"method": "r²SCAN", "program": "dft", "energy_above_hull_meV_per_atom": 32, "magnetic_order": "none"}, "notes_on_the_results": {"notes": ["The conductivity would be 8% higher without four-phonon scattering, and 1% higher in the relaxation-time approximation.", "Our own correction for the longest sound waves, which phono3py's mesh samples poorly, gives 8% of the conductivity.", "The grains' walls are taken to scatter every phonon. The conductivity in grains includes 0.24 W/(m K) of tunnelling, which was calculated again with the walls' scattering added to the modes' widths. The values by axis within one grain include tunnelling.", "Tunnelling isn't calculated again for the mean values without four-phonon scattering and with one isotope of each element, but is held at 0.27 W/(m K).", "By the fitted force constants, the lowest optical mode at Γ is 55 cm⁻¹, moving the atoms mostly perpendicular to c, with 73% of its kinetic energy on Y (43% on Y1 and 30% on Y2), 15% on S and 12% on F; and the lowest mode of the waves that double the cell, at q = (0, 0, 3/2), is 40 cm⁻¹, moving the atoms mostly perpendicular to c, with 75% of its kinetic energy on Y (75% on Y1) and 25% on F. Under 40 cm⁻¹ the fit can be off by tens of cm⁻¹, and can hide a weak instability. A mode can be low because its atoms are heavy, so these shares needn't show which atom is held most loosely.", "A separate calculation of its harmonic spectrum, by frozen waves, found no imaginary mode at its own wavevectors.", "The remaining notes are on the crystal's structure and ground state.", "The crystal lies 32 meV per atom above another structure of this formula, one from the Materials Project in space group P4/nmm."]}, "run_times": {"this_property": ["Drawing of randomly displaced supercells: 1 s on 4 vCPUs (Intel Xeon).", "r²SCAN single point, 128 runs: from 7 s (18 atoms, 2×2×2 k-mesh) to 24 s (30 atoms, 2×2×2 k-mesh) on 4 vCPUs (Intel Xeon), summing to 28 min.", "r²SCAN DFPT permittivity and Born charges with their ground state (6 atoms, 100 k-points, further k-points of its own for the field's response): 21 s on 4 vCPUs (Intel Xeon).", "phono3py and FourPhonon, phonon Boltzmann transport with three-phonon scattering and randomly sampled four-phonon processes, after a fit of force constants to given forces (6 atoms, 2,025 three-phonon q-points): 3.0 min on 16 vCPUs (AMD EPYC).", "Together these used 2.7 vCPU-hours."]}}